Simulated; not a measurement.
{"formula": "CuGaTeSe", "space_group": "Cc", "property": "Seebeck coefficient against doping and temperature", "of": {"carriers": "holes"}, "method": {"name": "Boltzmann equation at a constant relaxation time, on r²SCAN's bands with spin–orbit coupling and without rVV10", "program": "The DFT code and BoltzTraP2 26.3.1", "known_error": "In our tests on 18 doped crystals with gaps under 1 eV in r²SCAN, it missed 76 measured coefficients by 24 μV/K in the median, and nine in ten by under 100."}, "notes": ["BoltzTraP2 interpolated the bands from 364 k-points that symmetry leaves distinct, and misses further points near the edges by about 2 meV.", "The undoped values hang on the gap, and the coefficient above all on the assumption that electrons and holes have the same relaxation time. At 300 and 600 K they hold only for a perfect crystal, since a real one's defects can outnumber so few carriers. At 300 K the coefficient can be tens of μV/K off, since the sums count no state over 18 kT from the Fermi level.", "Each mass is that of one parabolic band with as many holes and the same conductivity or Seebeck coefficient. Those are of the holes alone, and count the undoped crystal's own among them.", "The values without an axis are for grains of all orientations side by side. In so low a symmetry the axes are the conductivity's principal ones, which are found anew at each doping and temperature.", "While one sign of carrier conducts, the coefficient depends on how the relaxation time changes with energy, and not on its length. The second set of values has scattering in proportion to the density of states, which in doped crystals missed measurements by more, nearly always falling short, and sometimes had the wrong sign.", "Doping only moves the Fermi level in the static crystal's bands, which is crude at 10²¹ per cm³. Phonon drag and polarons are left out, and whether the crystal can be so doped or so heated isn't calculated.", "The remaining notes are on the crystal's structure and ground state.", "r²SCAN+rVV10 puts Cu's and Ag's filled d levels too high, so such a compound's gap is typically 0.6 to 1.1 eV too narrow, and can close."], "caution": "Some of these results are doubtful; see the notes after them.", "values": {"net_doping_per_cm3": [1e+18, 1e+19, 1e+20, 1e+21], "seebeck_coefficient_microvolt_per_K": {"300 K": [424, 245, 116, 48], "600 K": [566, 377, 204, 92], "900 K": [139, 447, 273, 129]}, "seebeck_coefficient_with_scattering_by_density_of_states_microvolt_per_K": {"300 K": [302, 131, 51, 11], "600 K": [352, 254, 105, 26], "900 K": [-374, 137, 156, 45]}, "seebeck_coefficient_by_axis_microvolt_per_K": {"best conducting": {"300 K": [397, 221, 108, 48], "600 K": [549, 360, 194, 95], "900 K": [120, 437, 265, 134]}, "second": {"300 K": [446, 263, 118, 47], "600 K": [573, 384, 206, 90], "900 K": [129, 448, 281, 126]}, "third": {"300 K": [448, 266, 124, 48], "600 K": [581, 392, 215, 92], "900 K": [169, 456, 273, 128]}}, "conductivity_over_relaxation_time_1e18_per_ohm_m_s": {"300 K": [0.055, 0.51, 4.3, 34], "600 K": [0.044, 0.43, 4.0, 33], "900 K": [0.079, 0.38, 3.7, 31]}, "conductivity_over_relaxation_time_by_axis_1e18_per_ohm_m_s": {"best conducting": {"300 K": [0.077, 0.68, 4.8, 35], "600 K": [0.051, 0.5, 4.4, 34], "900 K": [0.083, 0.42, 3.9, 33]}, "second": {"300 K": [0.046, 0.45, 4.3, 33], "600 K": [0.041, 0.41, 3.9, 32], "900 K": [0.077, 0.37, 3.6, 30]}, "third": {"300 K": [0.042, 0.41, 3.9, 32], "600 K": [0.039, 0.39, 3.8, 32], "900 K": [0.077, 0.37, 3.6, 30]}}, "undoped_seebeck_coefficient_microvolt_per_K": {"300 K": -728, "600 K": -376, "900 K": -254}, "undoped_seebeck_coefficient_with_scattering_by_density_of_states_microvolt_per_K": {"300 K": -1021, "600 K": -512, "900 K": -334}, "undoped_seebeck_coefficient_by_axis_microvolt_per_K": {"best conducting": {"300 K": -733, "600 K": -405, "900 K": -279}, "second": {"300 K": -674, "600 K": -383, "900 K": -262}, "third": {"300 K": -777, "600 K": -334, "900 K": -215}}, "undoped_conductivity_over_relaxation_time_1e18_per_ohm_m_s": {"300 K": 6.4e-06, "600 K": 0.0075, "900 K": 0.1}, "undoped_conductivity_over_relaxation_time_by_axis_1e18_per_ohm_m_s": {"best conducting": {"300 K": 6.9e-06, "600 K": 0.0082, "900 K": 0.11}, "second": {"300 K": 6.2e-06, "600 K": 0.0073, "900 K": 0.1}, "third": {"300 K": 6e-06, "600 K": 0.0071, "900 K": 0.094}}, "undoped_carriers_of_each_sign_per_cm3": {"300 K": 18000000000000.0, "600 K": 2.5e+16, "900 K": 4.5e+17}, "fermi_level_below_the_valence_band_top_eV": {"300 K": [-0.05, 0.01, 0.11, 0.32], "600 K": [-0.19, -0.07, 0.07, 0.3], "900 K": [-0.34, -0.18, 0.02, 0.28]}, "conductivity_mass_in_electron_masses": {"300 K": [0.51, 0.55, 0.65, 0.84], "600 K": [0.65, 0.65, 0.7, 0.86], "900 K": [0.74, 0.74, 0.77, 0.91]}, "seebeck_mass_in_electron_masses": {"300 K": [0.58, 0.65, 0.93, 1.6], "600 K": [0.92, 0.94, 1.1, 1.6], "900 K": [1.2, 1.2, 1.3, 1.7]}, "highest_power_factor_over_relaxation_time_1e10_W_per_m_K2_s": {"300 K": 7.6, "600 K": 28, "900 K": 52}, "doping_at_that_power_factor_per_cm3": {"300 K": 1e+21, "600 K": 1e+21, "900 K": 1e+21}, "seebeck_coefficient_at_that_power_factor_microvolt_per_K": {"300 K": 48, "600 K": 92, "900 K": 129}, "with_a_coefficient_of_at_least_100_microvolt_per_K": {"highest_power_factor_over_relaxation_time_1e10_W_per_m_K2_s": {"300 K": 6.0, "600 K": 27}, "doping_at_that_power_factor_per_cm3": {"300 K": 1e+20, "600 K": 8e+20}, "seebeck_coefficient_at_that_power_factor_microvolt_per_K": {"300 K": 100, "600 K": 100}}, "gap_of_these_bands_eV": 0.61}, "structure": {"cell": {"a": 8.189, "b": 8.187, "c": 7.026, "beta": 125.01}, "sites": [["Cu", "4a", 0, 0.138, 0], ["Ga", "4a", 0.0242, 0.3854, 0.4995], ["Te", "4a", 0.1337, 0.1195, 0.7503], ["Se", "4a", 0.1417, 0.3725, 0.2492]], "relaxed_in": "r²SCAN+rVV10", "starting_structure": "a calculated one from the Open Quantum Materials Database"}, "ground_state": {"method": "r²SCAN+rVV10", "program": "dft", "energy_above_hull_meV_per_atom": 14, "magnetic_order": "none"}, "notes_on_the_results": {"notes": ["The undoped crystal's own electrons and holes change the coefficient by 10 μV/K or more up to 10¹⁹ per cm³ at 900 K, and the second set's often at heavier doping and lower temperature too. Those values hang on the gap, and on giving electrons and holes the same relaxation time. r²SCAN usually makes a gap too narrow. HSE06 gives these bands a gap of 1.26 eV.", "The bands have a gap of 0.61 eV, against a gap of 0.69 eV without spin–orbit coupling.", "Within 0.3 eV of their top, the valence bands have maxima at Γ (one valley) and at Γ (one valley, 0.08 eV lower).", "The highest power factor is sought among the dopings of 10¹⁷ to 10²¹ per cm³ that give the coefficient the carriers' own sign, and leave the Fermi level within 0.5 eV of the gap. At 300, 600 and 900 K it is still rising at one of those limits. At 300 and 600 K its coefficient is under 100 μV/K in size, so the carriers' own conduction of heat would leave a poor thermoelectric."]}, "run_times": {"this_property": ["r²SCAN single point, 2 runs (8 atoms): 7 s (60 k-points) and 16 s (200 k-points) on 4 vCPUs (AMD EPYC).", "r²SCAN single point with band energies (8 atoms, 128 k-points, bands at 172 k-points): 19 s on 16 vCPUs (AMD EPYC).", "r²SCAN single point with band energies (8 atoms, 128 k-points, bands at 5 k-points): 12 s on 4 vCPUs (AMD EPYC).", "r²SCAN+SOC single point with band energies, 4 runs (8 atoms, 100 k-points): from 33 s (bands at 42 k-points) to 82 s (bands at 156 k-points) on 16 vCPUs, summing to 4.1 min.", "BoltzTraP2, band interpolation and Boltzmann transport (8 atoms, 12 bands, 364 irreducible k-points): 23 s on 4 vCPUs (AMD EPYC).", "BoltzTraP2, band interpolation and search for valleys (8 atoms, 12 bands, 364 irreducible k-points): 22 s on 4 vCPUs (AMD EPYC).", "Together these used 77 vCPU-minutes."]}}